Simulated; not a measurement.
{"material": "amorphous Si₃N₄", "defect": "interstitial Ni", "method": "These results are calculated by density functional theory, in the hybrid HSE06 unless a key names another functional. The film is modelled by 6 periodic cells, with no surface, which were chosen from 32 for a low energy, a wide gap and few dangling bonds. First learned NEP potentials quenched them from the melt at about 20 K/ps and a chosen density, with springs against gas molecules, and the learned PET-MAD-S 1.6 annealed those. r²SCAN then aged each by keeping whichever of over 100 local disturbances lowered it, and r²SCAN+rVV10 relaxed it to zero stress. Plain r²SCAN then relaxed its atoms once more. Each site is a random hollow of a cell. The film only relaxes about the defect, and isn't melted or annealed with it, so an impurity that was there during growth may be bonded otherwise. The search can move the defect by a bond or more, and to another place at each charge. Our plane-wave PAW DFT code relaxed each charge at fixed volume and spin, first in r²SCAN (500 eV) from distorted starts and from the neighbouring charges' structures, and then in HSE06 (450 eV) from the best of those, and at some sites also from the bond that two holes make in the cell with nothing added, at Γ. Spin–orbit coupling and zero-point motion are left out. Charged cells have Kumagai and Oba's correction, and vertical levels that of Gake et al., both in our own code, with the film's dielectric constants from perturbation theory in r²SCAN, at Γ in one to three of its cells. A carrier that is trapped away from the defect gets a point charge of its own, even in a neutral cell. Where such a neutral has one pair and no spin, the defect's point charge is shifted by the dipole of the ions' moves. With a distant carrier the correction is rough, and can be off by more than the error stated below.", "known_error": "In our tests, mostly on vacancies, H and main-group guests in oxides and nitrides, a site's thermodynamic level in HSE06 moved by 0.05 eV in VASP at the same structures (root mean square), by 0.2 in a cell four times as large, and by 0.2 with 60% more starts, which moved a mean of six sites by 0.1. Most hardly moved, and a few by 1 eV or more. Those starts moved HSE06's vertical levels by 0.4 eV, and formation energies in both HSE06 and r²SCAN by 0.2, apart from two sites in Si₃N₄. Where we compared them, HSE06's gaps of such cells lay from about 1.5 eV under measured ones (SiO₂ and AlN) to about 1 over (Nb₂O₅), so whether a level near an edge is in a real film's gap isn't settled.", "check_against_measurements": "We found no measured level of an identified defect in an amorphous nitride. In HSE06, eleven vertical levels in amorphous oxides were 0.9 eV from measured absorption, photoemission and detrapping energies (root mean square), which misses our bar of 0.6, though an absorption also has the attraction that these leave out. The error in a change was 1.2 eV, against 2.1 for predicting none. HSE06's thermodynamic levels in two silicate glasses failed against redox potentials in melts: under 80% of pairs were in order, and changes were worse than predicting none. A melt compensates each charge and these cells don't, and the errors follow the defect's charge, by about 1 eV for each unit.", "definitions": "A level is the Fermi level at which two relaxed charges are equal in energy, whatever barrier lies between them. A vertical level keeps the atoms of its first charge, and has no attraction between electron and hole. Each method's edges are its own highest filled and lowest empty levels of the same cell with nothing added. They can be tail states, and they and the film's own traps can lie on the miscoordinated atoms that a fast quench leaves. U is the level at which a charge gains an electron less that at which it loses one. It is given only at sites where every carrier is on or beside the defect, and the spin on the Ni changes in both steps with no bond between anions made or broken, so its mean needn't be the difference of the mean levels. A carrier counts as spread if under about half of it lies in a sphere of 15 atoms' volume. So small a cell can't hold a shallow, hydrogen-like state. A state with no unpaired electron is spin-restricted. Some vertical levels' final states were also tried with two unpaired electrons, of parallel or opposed spins, and the lowest that is on or beside the defect counts. Each method has its own state of each charge, which is the lowest that it found before any correction, except that one with a spread carrier has to be 0.7 eV lower to count, and one with a carrier trapped elsewhere 0.5 eV. Charges that weren't tried can be lower, as the film itself can trap further carriers. A bond is any contact within 0.45 Å of the covalent radii's sum that no third atom bridges at over 80°. But two cations, or two anions, that have two N or O neighbours in common count as bonded only if they share a filled orbital near the gap. Formation energies have the Fermi level at the method's own valence edge, and exchange atoms with fcc Ni. They leave out what the glass itself gained, where undoing the defect shows a gain. If the Ni held all the change, its formal valence would be the charge. An atom's spin or share is that in its Voronoi cell. Where a state lists contacts between the film's cations, two that have an N or O neighbour in common appear only if they share a filled orbital near the gap. A real bond can be missing from that list.", "charges_tried": ["+3", "+2", "+1", "0"], "charges_left_out_as_too_large_for_the_cell": ["+4"], "site": "3 of 6", "place_angstrom": [9.36, 10.38, 9.9], "the_host_cells_atoms_by_number_of_bonds_in_r2scan": {"N": {"2": 2, "3": 58, "4": 4}, "Si": {"4": 46, "5": 2}}, "structure_before_relaxing_made_from_the_r2scan_host": {"lattice_angstrom": [[10.363, -0.041, -0.136], [-0.044, 10.863, -0.003], [-0.137, -0.004, 10.615]], "positions_angstrom": {"N1": [3.04, 2.51, 8.43], "N2": [-0.09, 9.05, 1.24], "N3": [1.96, 9.87, 6.26], "N4": [-0.07, 11.38, 4.75], "N5": [0.28, 3.41, 8.57], "N6": [6.81, 1.57, 6.49], "N7": [0.49, 6.35, 8.91], "N8": [5.92, 7.85, 3.99], "N9": [4.31, 0.57, 6.84], "N10": [3.05, 3.86, 4.14], "N11": [4.93, 1.54, 4.39], "N12": [10.06, 4.34, 0.41], "N13": [9.51, 6.53, 1.94], "N14": [2.11, 1.58, 4.83], "N15": [7.26, 5.48, 0.38], "N16": [8.99, 7.84, 4.51], "N17": [4.69, 0.67, 9.92], "N18": [4.78, 9.0, 10.05], "N19": [0.64, 0.8, 7.42], "N20": [9.69, 5.72, 6.24], "N21": [2.15, 7.24, 5.91], "N22": [6.83, 2.34, 9.8], "N23": [4.6, 6.34, 0.4], "N24": [0.63, 3.12, 2.92], "N25": [9.13, 1.8, 0.97], "N26": [2.05, 4.66, 6.71], "N27": [8.69, 7.51, 9.84], "N28": [7.23, 5.23, 6.66], "N29": [8.1, 3.93, 2.38], "N30": [4.66, 8.51, 6.81], "N31": [4.69, 3.41, 6.43], "N32": [3.4, 6.92, 8.5], "N33": [0.88, 5.75, 4.14], "N34": [4.54, 5.79, 5.53], "N35": [4.69, 3.61, 0.44], "N36": [1.81, 2.39, 0.62], "N37": [10.05, 8.76, 7.19], "N38": [7.55, 8.2, 1.79], "N39": [2.55, 10.18, 0.77], "N40": [6.65, 3.65, 4.76], "N41": [8.69, -0.62, 2.88], "N42": [6.31, 1.79, 1.8], "N43": [3.6, 1.41, 2.37], "N44": [8.1, 1.71, 3.92], "N45": [7.56, 7.81, 6.54], "N46": [8.73, 0.95, 8.56], "N47": [0.87, 8.62, 3.64], "N48": [9.04, 2.95, 6.47], "N49": [3.75, 7.38, 2.89], "N50": [0.96, 0.48, 2.42], "N51": [7.62, 5.99, 4.08], "N52": [3.59, 9.48, 4.52], "N53": [2.67, 10.45, 8.66], "N54": [5.63, 10.14, 2.57], "N55": [8.56, 5.0, 8.76], "N56": [6.17, 7.05, 8.76], "N57": [2.23, 7.42, 0.35], "N58": [7.39, 10.55, 0.2], "N59": [5.56, 5.2, 2.7], "N60": [2.22, 4.71, 9.71], "N61": [8.18, 10.38, 5.86], "N62": [0.71, 9.08, 9.41], "N63": [2.53, 4.99, 1.76], "N64": [6.62, 9.94, 8.14], "Si65": [9.86, 1.98, 7.73], "Si66": [3.51, 10.14, 10.1], "Si67": [7.54, 6.21, 9.46], "Si68": [3.42, 2.16, 3.93], "Si69": [7.61, 0.29, 7.33], "Si70": [-0.07, 7.1, 3.56], "Si71": [3.61, 1.02, 8.36], "Si72": [1.25, 0.56, 5.87], "Si73": [4.93, 6.43, 3.76], "Si74": [6.28, 8.32, 7.52], "Si75": [5.98, 10.22, 9.72], "Si76": [1.0, 5.84, 5.91], "Si77": [5.22, 0.94, 2.8], "Si78": [3.81, 9.92, 6.21], "Si79": [7.52, 7.58, 3.44], "Si80": [2.05, 8.69, 4.9], "Si81": [8.7, 0.21, 4.36], "Si82": [7.75, 2.52, 5.39], "Si83": [1.98, 3.71, 8.28], "Si84": [2.07, 6.41, 9.5], "Si85": [8.74, 4.54, 7.14], "Si86": [10.15, 4.77, 9.37], "Si87": [2.92, 3.82, 0.46], "Si88": [9.01, 7.86, 0.9], "Si89": [2.27, 0.89, 1.43], "Si90": [0.0, 9.91, 2.71], "Si91": [6.99, 4.6, 3.44], "Si92": [5.61, 5.08, 0.93], "Si93": [0.8, 1.6, 3.7], "Si94": [5.21, 1.77, 6.05], "Si95": [1.71, 4.5, 3.22], "Si96": [7.26, 9.9, 1.81], "Si97": [1.07, 9.98, 7.97], "Si98": [3.63, 7.11, 6.8], "Si99": [0.2, 2.86, 1.2], "Si100": [5.88, 4.57, 6.0], "Si101": [3.42, 4.32, 5.73], "Si102": [7.94, 2.22, 2.23], "Si103": [5.66, 2.2, 0.15], "Si104": [3.22, 6.58, 1.46], "Si105": [8.75, 5.05, 1.27], "Si106": [8.83, 8.81, 6.04], "Si107": [4.71, 7.31, 9.63], "Si108": [1.38, 8.93, 0.37], "Si109": [10.0, 7.84, 8.69], "Si110": [8.15, 6.4, 5.68], "Si111": [8.03, 1.26, 10.16], "Si112": [4.7, 8.87, 3.36], "Ni113": [9.36, 10.38, 9.9]}}, "gap_in_hse06_ev": 4.19, "gap_in_r2scan_ev": 3.3, "levels": [{"charges": "+3/+2", "above_valence_edge_in_hse06_ev": -0.41, "below_conduction_edge_in_hse06_ev": 4.6, "above_valence_edge_in_r2scan_ev": -0.91, "notes_on_hse06": ["Here it lies below the valence edge, so charge +3 is at best metastable.", "Here a carrier lies mainly on the film's atoms beyond the defect's first neighbours at charge +3, in a trap that the film has anyway or that the defect made."]}, {"charges": "+2/+1", "above_valence_edge_in_hse06_ev": 0.65, "below_conduction_edge_in_hse06_ev": 3.54, "above_valence_edge_in_r2scan_ev": 0.07}, {"charges": "+1/0", "above_valence_edge_in_hse06_ev": 3.01, "below_conduction_edge_in_hse06_ev": 1.18, "above_valence_edge_in_r2scan_ev": 1.91}], "vertical_levels": [{"from_charge": "+2", "to_charge": "+1", "above_valence_edge_in_hse06_ev": 1.46, "below_conduction_edge_in_hse06_ev": 2.73}, {"from_charge": "+1", "to_charge": "+2", "above_valence_edge_in_hse06_ev": -0.1, "below_conduction_edge_in_hse06_ev": 4.28, "notes_on_hse06": ["Here it lies within the valence band."]}, {"from_charge": "0", "to_charge": "+1", "above_valence_edge_in_hse06_ev": 1.46, "below_conduction_edge_in_hse06_ev": 2.72}], "u_by_charge_in_hse06_ev": {"+1": 2.36}, "states_in_hse06": [{"charge": "+3", "unpaired_electrons": 1, "carriers": "some trapped elsewhere in the film", "formation_energy_in_r2scan_ev": 1.28, "correction_included_in_hse06_ev": 2.36, "bonds_of_the_added_Ni": "N at 2.08, N at 2.08, N at 2.16, N at 2.28, N at 2.34 Å", "atoms_with_most_spin": [{"atom": "Ni113", "spin": 1.67}, {"atom": "N1", "spin": -0.75, "from_the_added_atom_angstrom": 5.8, "bonds": "Si at 1.66, Si at 1.68 Å"}, {"atom": "N31", "spin": -0.12, "from_the_added_atom_angstrom": 7.2, "bonds": "Si at 1.74, Si at 1.76, Si at 1.78 Å"}], "other_minima": [{"uncorrected_energy_over_this_in_hse06_ev": 0.0, "unpaired_electrons": 3}, {"uncorrected_energy_over_this_in_hse06_ev": 0.34, "unpaired_electrons": 1}], "unpaired_electrons_tried_in_either_method": [1, 3], "starts": {"HSE06": 6, "r²SCAN": 21}, "largest_force_ev_per_angstrom": 0.028, "relaxed_positions_of_atoms_that_moved_over_0.15_angstrom": {"N1": [3.02, 2.48, 8.26], "N4": [-0.03, 11.24, 4.64], "N62": [0.57, 9.18, 9.45], "Ni113": [9.08, 9.85, 9.94]}}, {"charge": "+2", "unpaired_electrons": 2, "carriers": "on or beside the defect", "lowest_of_the_charges_tried_at_fermi_levels": "below 0.65 eV", "formation_energy_in_r2scan_ev": 0.37, "correction_included_in_hse06_ev": 1.26, "bonds_of_the_added_Ni": "N at 2.06, N at 2.06, N at 2.17, N at 2.28, N at 2.34 Å", "atoms_with_most_spin": [{"atom": "Ni113", "spin": 1.67}], "other_minima": [{"uncorrected_energy_over_this_in_hse06_ev": 0.49, "unpaired_electrons": 0}], "unpaired_electrons_tried_in_either_method": [0, 2], "starts": {"HSE06": 3, "r²SCAN": 19}, "largest_force_ev_per_angstrom": 0.033, "relaxed_positions_of_atoms_that_moved_over_0.15_angstrom": {"N4": [-0.04, 11.26, 4.66], "N62": [0.55, 9.2, 9.46], "Ni113": [9.07, 9.86, 9.94]}}, {"charge": "+1", "unpaired_electrons": 1, "carriers": "on or beside the defect", "lowest_of_the_charges_tried_at_fermi_levels": "above 0.65 eV and below 3.01 eV", "formation_energy_in_r2scan_ev": 0.44, "correction_included_in_hse06_ev": 0.41, "bonds_of_the_added_Ni": "N at 2.11, N at 2.14, N at 2.21, N at 2.21 Å", "atoms_with_most_spin": [{"atom": "Ni113", "spin": 0.92}], "unpaired_electrons_tried_in_either_method": [1, 3], "starts": {"HSE06": 1, "r²SCAN": 13}, "largest_force_ev_per_angstrom": 0.015, "relaxed_positions_of_atoms_that_moved_over_0.15_angstrom": {"N62": [0.59, 9.18, 9.45], "Ni113": [9.24, 10.14, 9.98]}}, {"charge": "0", "unpaired_electrons": 0, "carriers": "on or beside the defect", "lowest_of_the_charges_tried_at_fermi_levels": "above 3.01 eV", "formation_energy_in_r2scan_ev": 2.34, "bonds_of_the_added_Ni": "N at 1.90, N at 1.94, Si at 2.19 Å", "other_minima": [{"uncorrected_energy_over_this_in_hse06_ev": -0.24, "unpaired_electrons": 2, "carriers": "some trapped elsewhere in the film"}], "unpaired_electrons_tried_in_either_method": [0, 2], "starts": {"HSE06": 2, "r²SCAN": 18}, "largest_force_ev_per_angstrom": 0.032, "relaxed_positions_of_atoms_that_moved_over_0.15_angstrom": {"N4": [-0.03, 11.25, 4.62], "N19": [0.66, 0.91, 7.28], "Ni113": [9.7, 10.41, 9.29]}}]}